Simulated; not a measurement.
{"formula": "RuO2", "space_group": "Pa-3", "property": "the elastic constants, and the bulk, shear and Young's moduli", "method": {"name": "small strains, starting from the crystal as relaxed in r²SCAN+D3", "program": "our DFT code", "run_in": "r²SCAN+D3", "as_run": ["Our DFT code strained the relaxed crystal, in r²SCAN+D3."], "in_general": "The cell is strained slightly along each independent direction, its atoms are relaxed, and the elastic constants are read from the stresses, in the ground state's own method and magnetic order. The moduli are Hill's means for a dense polycrystal at 0 K. They say how a perfect crystal gives at first, and nothing of when it yields or breaks. Our DFT code, VASP or ABINIT gives the forces and stresses, and our own scripts fit the constants to them. Outside our DFT code they also relax the atoms, and they correct VASP's stress for its cutoff.", "caveats": ["The ground state's runs didn't search the filling of the open d or f shell, so a state of lower energy, perhaps with a gap, may have been missed."]}, "notes": ["Our DFT code strained the relaxed crystal, in r²SCAN+D3."], "structure": {"cell": {"a": 4.836}, "sites": [["Ru", "4a", 0, 0, 0], ["O", "8c", 0.3506, 0.3506, 0.3506]], "relaxed_in": "r²SCAN+D3", "starting_structure": "a calculated one from the Materials Project"}, "values": {"bulk_modulus_in_GPa": 269, "shear_modulus_in_GPa": 162, "Young's_modulus_in_GPa": 404}, "notes_on_the_results": {"notes": ["Elastic constants in GPa (atoms relaxed under strains of about 2%, averaged over magnetic domains): C₁₁ = 457, C₁₂ = 176, C₄₄ = 178.", "A polycrystal, by Hill's mean: bulk modulus 269 GPa, shear modulus 162 GPa, Young's modulus 404 GPa, Poisson's ratio 0.25."]}, "run_times": {"this_calculation": ["Our DFT code, r²SCAN+D3 relaxation in a fixed cell for the elastic constants, 9 runs (12 atoms, 14×14×14 k-mesh, spin-polarised): from 4.1 min to 17 min (both of those: 4 steps) on 16 vCPUs, summing to 94 min."]}}